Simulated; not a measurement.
{"material": "amorphous SiO₂/largely crystalline HfO₂ with an oxide layer of 50% Ac and 50% Sn", "family": "dipole layers between amorphous silica and largely crystalline hafnia", "design": {"dopant": "Ac", "codopant": "Sn", "share": 50}, "added_cations_1e14_per_cm2": {"Ac": 3.63, "Sn": 3.63}, "method": "Learned potentials made this structure. NEP89 quenched the two films, and PET-MAD relaxed them, and then, with every mass set to 25 u, melted the middle of the stack at 5000 K, held it at 3200 K for 4.5 ps, cooled it to 1400 K in 9 ps and then to 100 K, and relaxed it. r²SCAN at 500 eV (PAW, Γ point, dipole correction) then relaxed it for up to 12 steps, towards 0.12 eV/Å. Atoms tagged 0 stayed where the potentials put them, and those tagged 2 moved as one body. The undoped stacks' and crystalline oxides' values were calculated beforehand in the DFT code, with the same PAW files. A threshold shift is the vacuum step of a blank, which is the same stack with a layer of HfO₂, less this stack's.", "check_against_measurements": "This method missed its check: for six elements, differences between mean shifts were 0.32 V off, where 0.25 was allowed and predicting no change gives 0.44. That supports a large change's direction, and not its size. The other quantities are unchecked. No measured shift was compared for Ac. No measured shift was compared for Sn.", "limits": "There is no silicon channel, gate metal or fixed charge, and the layer was put at the interface by hand. The potentials have no explicit long-range electrostatics. PET-MAD's energies favour large dipoles more than r²SCAN's do, so it probably exaggerates differences between layers. The slab's free faces can set its gap. The melt's height is fixed by an assumed volume for each oxide, which the added thickness mostly repeats.", "note": "This is one small glass. Its step scatters from glass to glass by 0.6 to 1.2 V, depending on the layer, so only the mean of many is a prediction. A state's shares are as the DFT code divides it among the atoms, and another division would give other shares.", "zero_of_the_shifts": "The blank only adds HfO₂ to HfO₂, which should shift nothing, yet its vacuum step lies 0.26 ± 0.05 V from that of the stack with no layer, for an unknown cause. So the zero of these shifts is unsure by about that much, and those from the blank were mostly more negative than the measured ones.", "threshold_shift_of_all_cells_V": {"mean": -0.503, "standard_error": 0.077, "cells": 111, "mean_from_the_stack_with_no_layer": -0.244}, "r2SCAN": {"vacuum_step_hafnia_less_silica_eV": -0.824, "slab_gap_eV": 3.653, "highest_filled_state_shares": {"Si": 0.01, "O": 0.95, "Hf": 0.02, "Sn": 0.0, "Ac": 0.01}, "lowest_empty_state_shares": {"Si": 0.05, "O": 0.6, "Hf": 0.08, "Sn": 0.24, "Ac": 0.03}, "threshold_shift_V": -1.109, "largest_force_left_eV_per_angstrom": 0.111, "dopants": {"Ac": {"effective_coordination_number": 5.3, "oxygen_bond_angstrom": 2.487, "share_of_its_oxygens_on_Si": 0.59, "share_of_its_oxygens_on_Hf": 0.5}, "Sn": {"effective_coordination_number": 5.28, "oxygen_bond_angstrom": 2.05, "share_of_its_oxygens_on_Si": 0.21, "share_of_its_oxygens_on_Hf": 0.74}}, "Si_O_Si_bridges": 42, "oxygens_on_one_Si": 12, "O_O_bonds": 0}, "structure_from_the_learned_potentials": {"cell_angstrom": [10.5, 10.5, 30.0], "elements": "Si O O O O Si Si O O O Si O Si O O Si Si O Si Si O O O O O O O Si O O Si O O O O O O O Si O Si Si O O Si O Si O O O O Si O O O O Si O O O Si O O Si O O Si O O Si Si Si O Hf Hf O O O O O O O O Hf O Hf O O O O O Hf O Hf O Hf O O O O O Hf Hf O O Hf Hf O O O O O Hf Hf O O O O Hf Hf O O O O Hf Hf O O O O Hf Hf O O Hf Hf O Hf Hf O O O Hf O Sn Sn O O O O O O O Ac O Ac O O Sn O O Ac Ac Sn O O", "tags": "0000010110110111001010101011001011000011011001010110110111100001101001002212221211111122212121211221211122121112221111221221121112222221122122111111111111111111111111", "positions_angstrom": [[2.89, 8.423, 6.023], [7.888, 6.806, 6.371], [8.286, 2.009, 7.349], [9.665, 8.575, 5.875], [4.387, 8.602, 5.447], [8.23, 4.873, 12.757], [6.776, 9.222, 8.904], [4.042, 3.216, 10.243], [10.039, 4.191, 16.117], [8.072, 8.752, 8.04], [10.464, 9.948, 12.792], [8.603, 6.411, 13.191], [1.938, 3.24, 7.09], [7.313, 10.365, 9.957], [0.51, 5.839, 14.331], [8.427, 5.79, 10.068], [1.843, 8.073, 8.564], [3.144, 2.26, 6.61], [8.386, 7.634, 12.176], [1.388, 6.0, 6.564], [6.26, 2.072, 10.768], [4.971, 0.527, 5.858], [2.716, 6.825, 12.65], [1.742, 9.541, 5.665], [8.795, 4.678, 11.206], [8.966, 5.626, 8.559], [8.923, 7.233, 10.675], [5.139, 1.906, 15.322], [0.643, 9.047, 8.023], [0.4, 2.81, 6.786], [10.475, 1.468, 10.477], [2.182, 4.626, 6.327], [4.473, 6.448, 10.936], [9.045, 3.979, 13.833], [7.006, 9.18, 5.612], [5.868, 2.868, 6.302], [1.496, 6.551, 8.096], [10.315, 5.756, 6.267], [2.825, 6.632, 11.099], [5.867, 8.229, 9.746], [8.16, 8.385, 6.446], [7.493, 1.033, 11.122], [8.938, 1.806, 10.925], [10.125, 0.452, 6.395], [8.85, 5.644, 6.936], [1.276, 2.503, 10.847], [0.329, 9.528, 6.485], [2.22, 7.813, 10.135], [4.987, 1.571, 8.361], [0.339, 0.116, 11.323], [2.316, 5.05, 10.816], [9.874, 1.693, 7.367], [3.664, 5.29, 14.912], [7.339, 0.577, 12.656], [2.157, 7.042, 5.587], [6.735, 7.709, 12.072], [5.961, 7.056, 10.784], [1.047, 3.208, 14.047], [9.214, 8.913, 12.655], [5.635, 9.435, 7.777], [4.702, 1.822, 6.769], [6.578, 3.609, 8.663], [3.113, 8.473, 7.64], [0.035, 4.348, 14.536], [1.29, 9.42, 13.512], [1.97, 3.516, 8.675], [2.385, 3.547, 10.184], [10.328, 1.296, 8.852], [8.047, 4.34, 6.472], [5.465, 2.656, 9.494], [7.188, 3.207, 7.194], [5.518, 9.542, 6.164], [3.443, 2.138, 22.725], [10.442, 0.668, 24.118], [1.994, 7.098, 18.639], [6.938, 2.137, 22.73], [5.187, 4.625, 24.495], [5.193, 7.066, 24.546], [2.173, 2.999, 16.553], [5.194, 9.874, 24.491], [6.382, 0.951, 17.848], [1.683, 0.743, 20.079], [8.916, 3.279, 20.949], [3.502, 10.171, 20.366], [4.929, 8.068, 16.698], [0.142, 4.973, 20.396], [10.439, 4.666, 22.538], [10.437, 7.389, 22.733], [10.448, 9.917, 22.534], [4.174, 2.454, 14.148], [1.695, 9.872, 24.489], [3.953, 5.144, 20.369], [3.44, 4.666, 22.539], [5.312, 2.402, 18.936], [10.44, 2.14, 22.732], [7.247, 4.545, 20.455], [2.006, 5.788, 20.402], [3.44, 7.387, 22.735], [8.688, 4.625, 24.493], [8.754, 5.864, 20.487], [6.945, 7.385, 22.726], [3.541, 4.47, 16.736], [8.826, 7.553, 19.163], [0.003, 3.559, 18.91], [1.694, 1.813, 24.541], [3.443, 0.667, 24.116], [1.197, 10.094, 18.268], [8.686, 7.07, 24.553], [5.098, 8.856, 20.893], [8.192, 0.702, 19.844], [9.721, 9.196, 18.241], [3.446, 9.912, 22.534], [6.941, 5.919, 24.122], [8.689, 3.255, 23.02], [5.215, 0.896, 20.31], [3.802, 3.846, 18.854], [7.734, 6.439, 17.884], [5.462, 5.292, 16.998], [6.939, 0.67, 24.12], [8.69, 8.505, 23.018], [3.675, 10.409, 18.328], [1.688, 4.622, 24.494], [8.694, 9.878, 24.486], [3.926, 6.722, 19.023], [10.47, 1.916, 20.386], [1.69, 8.503, 23.017], [6.804, 8.92, 18.597], [1.335, 3.272, 20.976], [2.178, 5.842, 17.089], [5.188, 1.818, 24.548], [5.19, 3.257, 23.02], [5.193, 8.503, 23.019], [1.684, 7.064, 24.547], [6.941, 9.915, 22.537], [10.436, 5.918, 24.123], [8.412, 0.275, 17.815], [8.937, 1.755, 16.389], [1.691, 3.255, 23.018], [3.438, 5.917, 24.125], [5.329, 3.542, 20.863], [8.688, 1.818, 24.547], [6.942, 4.663, 22.538], [0.326, 2.62, 17.13], [4.948, 2.753, 16.709], [8.087, 0.782, 14.567], [5.32, 9.91, 17.139], [1.121, 0.665, 16.585], [5.916, 5.972, 20.043], [4.63, 0.368, 15.496], [6.687, 2.197, 14.911], [6.997, 3.459, 18.75], [7.562, 9.988, 15.98], [8.366, 8.569, 20.844], [4.357, 4.494, 12.93], [1.719, 8.49, 17.195], [7.525, 4.184, 16.441], [9.93, 0.637, 13.81], [6.801, 5.846, 10.13], [5.757, 6.912, 18.133], [10.218, 1.145, 18.522], [2.081, 8.753, 19.914], [2.124, 7.296, 14.937], [2.055, 1.179, 14.524], [6.806, 9.923, 20.475], [6.665, 4.65, 12.977], [0.066, 6.582, 18.995]]}, "structure_after_r2SCAN": {"cell_angstrom": [10.5, 10.5, 30.0], "elements": "Si O O O O Si Si O O O Si O Si O O Si Si O Si Si O O O O O O O Si O O Si O O O O O O O Si O Si Si O O Si O Si O O O O Si O O O O Si O O O Si O O Si O O Si O O Si Si Si O Hf Hf O O O O O O O O Hf O Hf O O O O O Hf O Hf O Hf O O O O O Hf Hf O O Hf Hf O O O O O Hf Hf O O O O Hf Hf O O O O Hf Hf O O O O Hf Hf O O Hf Hf O Hf Hf O O O Hf O Sn Sn O O O O O O O Ac O Ac O O Sn O O Ac Ac Sn O O", "tags": "0000010110110111001010101011001011000011011001010110110111100001101001002212221211111122212121211221211122121112221111221221121112222221122122111111111111111111111111", "positions_angstrom": [[2.89, 8.423, 6.023], [7.888, 6.806, 6.371], [8.286, 2.009, 7.349], [9.665, 8.575, 5.875], [4.387, 8.602, 5.447], [8.325, 4.752, 12.712], [6.776, 9.222, 8.904], [4.038, 3.188, 10.231], [10.23, 4.001, 15.957], [8.072, 8.752, 8.04], [10.497, 9.83, 12.718], [8.662, 6.299, 13.162], [1.938, 3.24, 7.09], [7.315, 10.389, 9.911], [0.645, 5.642, 14.111], [8.438, 5.76, 10.061], [1.843, 8.073, 8.564], [3.144, 2.26, 6.61], [8.387, 7.544, 12.191], [1.388, 6.0, 6.564], [6.273, 2.062, 10.766], [4.971, 0.527, 5.858], [2.896, 6.795, 12.605], [1.742, 9.541, 5.665], [8.838, 4.618, 11.139], [8.966, 5.626, 8.559], [8.921, 7.194, 10.677], [5.289, 1.792, 15.214], [0.643, 9.047, 8.023], [0.4, 2.81, 6.786], [10.477, 1.43, 10.476], [2.182, 4.626, 6.327], [4.486, 6.379, 10.775], [9.195, 3.809, 13.689], [7.006, 9.18, 5.612], [5.868, 2.868, 6.302], [1.496, 6.551, 8.096], [10.315, 5.756, 6.267], [2.865, 6.598, 11.058], [5.902, 8.234, 9.774], [8.16, 8.385, 6.446], [7.509, 1.014, 11.108], [8.951, 1.793, 10.927], [10.125, 0.452, 6.395], [8.85, 5.644, 6.936], [1.28, 2.457, 10.824], [0.329, 9.528, 6.485], [2.225, 7.799, 10.128], [4.987, 1.571, 8.361], [0.327, 0.035, 11.247], [2.303, 5.028, 10.8], [9.874, 1.693, 7.367], [3.772, 5.185, 14.849], [7.38, 0.491, 12.615], [2.157, 7.042, 5.587], [6.729, 7.583, 12.084], [5.97, 7.008, 10.75], [1.198, 2.995, 13.898], [9.2, 8.837, 12.652], [5.635, 9.435, 7.777], [4.702, 1.822, 6.769], [6.578, 3.609, 8.663], [3.113, 8.473, 7.64], [0.201, 4.152, 14.367], [1.334, 9.258, 13.37], [1.97, 3.516, 8.675], [2.375, 3.522, 10.185], [10.328, 1.296, 8.852], [8.047, 4.34, 6.472], [5.474, 2.646, 9.498], [7.188, 3.207, 7.194], [5.518, 9.542, 6.164], [3.67, 1.964, 22.578], [10.67, 0.494, 23.971], [2.185, 6.948, 18.576], [7.166, 1.963, 22.582], [5.415, 4.451, 24.348], [5.421, 6.892, 24.399], [2.352, 2.819, 16.404], [5.422, 9.7, 24.344], [6.578, 0.775, 17.76], [1.92, 0.596, 19.915], [9.145, 3.114, 20.804], [3.731, 9.991, 20.208], [5.148, 7.906, 16.557], [0.341, 4.803, 20.244], [10.667, 4.492, 22.391], [10.664, 7.215, 22.586], [10.675, 9.743, 22.387], [4.334, 2.369, 14.053], [1.922, 9.698, 24.342], [4.156, 4.968, 20.234], [3.667, 4.492, 22.392], [5.516, 2.241, 18.798], [10.668, 1.966, 22.585], [7.454, 4.36, 20.304], [2.206, 5.613, 20.291], [3.668, 7.213, 22.588], [8.916, 4.451, 24.346], [8.944, 5.687, 20.326], [7.172, 7.211, 22.58], [3.685, 4.314, 16.634], [9.012, 7.388, 19.014], [0.242, 3.391, 18.766], [1.922, 1.639, 24.394], [3.671, 0.493, 23.969], [1.398, 9.948, 18.13], [8.914, 6.896, 24.406], [5.325, 8.675, 20.753], [8.399, 0.538, 19.729], [9.907, 9.025, 18.08], [3.674, 9.738, 22.387], [7.168, 5.745, 23.975], [8.916, 3.081, 22.873], [5.435, 0.737, 20.198], [3.986, 3.678, 18.741], [7.915, 6.298, 17.72], [5.605, 5.141, 16.896], [7.167, 0.496, 23.974], [8.918, 8.331, 22.87], [3.922, 10.189, 18.192], [1.916, 4.448, 24.347], [8.922, 9.704, 24.339], [4.13, 6.577, 18.927], [10.711, 1.757, 20.238], [1.917, 8.329, 22.87], [7.034, 8.748, 18.475], [1.569, 3.104, 20.837], [2.324, 5.661, 17.048], [5.416, 1.644, 24.401], [5.417, 3.083, 22.873], [5.421, 8.329, 22.872], [1.912, 6.89, 24.4], [7.168, 9.741, 22.39], [10.663, 5.744, 23.976], [8.605, 0.111, 17.72], [9.108, 1.56, 16.271], [1.919, 3.081, 22.871], [3.665, 5.743, 23.978], [5.545, 3.374, 20.73], [8.916, 1.644, 24.4], [7.169, 4.489, 22.392], [0.515, 2.448, 16.975], [5.106, 2.589, 16.629], [8.206, 0.663, 14.501], [5.586, 9.747, 16.939], [1.317, 0.49, 16.447], [6.128, 5.789, 19.894], [4.816, 0.238, 15.354], [6.843, 2.086, 14.838], [7.197, 3.296, 18.601], [7.644, 9.83, 15.88], [8.59, 8.405, 20.706], [4.446, 4.444, 12.839], [1.916, 8.321, 17.134], [7.687, 4.102, 16.26], [10.023, 0.53, 13.733], [6.816, 5.81, 10.089], [5.94, 6.761, 18.006], [10.414, 0.978, 18.395], [2.278, 8.591, 19.864], [2.199, 7.14, 14.897], [2.259, 0.976, 14.352], [7.013, 9.756, 20.337], [6.78, 4.499, 12.993], [0.254, 6.422, 18.878]]}, "run_times": ["melt and quench of 2 cells with the learned potential PET-MAD, 64 runs (166 atoms): 2,729 to 7,114 s each on 4 vCPUs (AMD EPYC, Intel Xeon).", "r²SCAN relaxation, 127 runs (166 atoms): 375 to 3,554 s each on 16 vCPUs (AMD EPYC, Intel Xeon).", "HSE06 single point, 3 runs (166 atoms): 745 to 1,917 s each on 16 vCPUs (AMD EPYC, Intel Xeon)."]}